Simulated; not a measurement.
{"formula": "Y2Co5B4", "space_group": "Fmmm", "property": "relaxed structure and formation energy", "method": {"name": "r²SCAN", "program": "dft", "known_error": "On magnetic metals in our tests, it missed measured formation enthalpies by 0.08 eV per atom and volumes by 2% on average. Its competing phases and elements may have used any of our builds. Put on one zero, their energies agreed within 0.13 meV per atom in nine of ten, but about one magnetic run in fifty ended in another state."}, "notes": ["A learned potential took the relaxation's first steps, and DFT finished it. No distortion of lower symmetry was looked for, except any that an order of spins or orbitals brings, so the crystal may be unstable against one.", "The hull is built from a list of measured and predicted phases of these elements, in the same method. Most of those were relaxed by a learned potential and then loosely by DFT, which in a few left the potential's cell as it was.", "In our tests the cohesive energies of 22 transition metals missed by 0.4 eV per atom on average, and a compound carries its elements' errors in proportion.", "The states at the Fermi level are averaged over about 0.1 eV.", "A label such as Co1 counts that element's sites, in the structure's order.", "The formation energy is relative to hcp Y (ferromagnetic in r²SCAN, unlike the real metal; the moments lower that metal by about 40 meV per Y atom), ferromagnetic fcc Co (lower in r²SCAN than its usual form) and α-rhombohedral B.", "Our list of phases has no other structure of this formula, so none was compared.", "r²SCAN puts the magnetic metals Cr, Fe and Co too low in energy beside many of their compounds, so one that has been made can seem unstable, most of all where that element is among its competing phases. In our tests, the formation energies of CoSb, Co₂P, Zr₂Co, HfCo₂, FeGe, FeSi and Cr₃Si lay about 0.1 to 0.2 eV per atom above measured ones, but those of Pt's alloys with Cr or Fe (CrPt₃, FePt, FePt₃ and Fe₃Pt) lay about as far below.", "r²SCAN can give a metal moments that are too large, or that the real one lacks, and can choose the wrong order."], "structure": {"cell": {"a": 5.037, "b": 9.22, "c": 10.594}, "sites": [["Y", "8i", 0, 0, 0.3562], ["Co", "4a", 0, 0, 0], ["Co", "8e", 0.25, 0.25, 0], ["Co", "8f", 0.25, 0.25, 0.25], ["B", "16m", 0, 0.1593, 0.1302]], "relaxed_in": "r²SCAN", "before_relaxation": {"source": "a calculated one, made by putting other elements into a structure from the Materials Project or the Crystallography Open Database and relaxing it with the learned potential PET-OMat", "space_group": "Fmmm", "cell": {"a": 5.045, "b": 9.244, "c": 10.667}, "sites": [["Y", "8i", 0, 0, 0.3558], ["Co", "4a", 0, 0, 0], ["Co", "8e", 0.25, 0.25, 0], ["Co", "8f", 0.25, 0.25, 0.25], ["B", "16m", 0, 0.1565, 0.1312]]}}, "values": {"formation_energy_eV_per_atom": -0.454, "energy_above_hull_meV_per_atom": 24, "cohesive_energy_eV_per_atom": 5.6, "band_gap_eV": 0.0, "states_at_fermi_level_per_eV_per_atom": 0.29, "unenhanced_sommerfeld_coefficient_mJ_per_K2_per_mol_of_atoms": 0.68, "density_g_per_cm3": 6.96, "volume_Å3_per_atom": 11.18, "magnetic_order": "ferromagnetic", "kind_of_order_is_decided_in_this_method": true, "net_moment_μB_per_formula_unit": 0.49, "dimensions_of_bonding": 3, "is_polar": false, "nearest_neighbours_Å": {"Co–B": 1.97, "Y–B": 2.81}, "neighbours": {"Y": "8 B (2 at 2.81, 4 at 2.92 and 2 at 3.14 Å), 10 Co (4 at 2.86, 2 at 2.94 and 4 at 3.04 Å) and 3 Y (1 at 3.05 and 2 at 3.38 Å)", "Co1": "4 B at 2.01 Å, 4 Co at 2.63 Å and 4 Y at 2.94 Å", "Co2": "4 B at 2.05 Å, 6 Co (2 at 2.52, 2 at 2.63 and 2 at 2.65 Å) and 4 Y at 3.04 Å", "Co3": "4 B at 1.97 Å, 4 Co (2 at 2.52 and 2 at 2.65 Å) and 4 Y at 2.86 Å", "B": "5 Co (2 at 1.97, 1 at 2.01 and 2 at 2.05 Å) and 3 Y (1 at 2.81 and 2 at 2.92 Å)"}, "lowest_mixture_of_other_formulas": [{"formula": "YCo2B2", "space_group": "I4/mmm", "share_of_atoms": 0.909, "formation_energy_eV_per_atom": -0.526, "structure_is_from": "the Materials Project"}, {"formula": "Co", "share_of_atoms": 0.091}], "energy_above_that_mixture_meV_per_atom": 24}, "notes_on_the_results": {"notes": ["The relaxed crystal is itself among the listed phases, one from Alexandria.", "Its electrons could fill whole bands, but these overlap the next by at least 1.38 eV."]}, "run_times": {"relaxation_and_ground_state": ["r²SCAN single point, 3 runs (11 atoms): from 10 s (96 k-points, spin-polarised) to 14 s (720 k-points) on 4 vCPUs, summing to 37 s.", "r²SCAN single point, 2 runs (11 atoms, spin-polarised): 9 s (8×8×8 k-mesh, light settings) and 21 s (720 k-points) on 16 vCPUs (Intel Xeon).", "r²SCAN relaxation (11 atoms, 320 k-points, spin-polarised, 6 steps): 13 s on 16 vCPUs (AMD EPYC).", "r²SCAN relaxation (11 atoms, 320 k-points, 5 steps): 11 s on 4 vCPUs (AMD EPYC 9R45).", "r²SCAN single point, 4 runs (22 atoms, 256 k-points, spin-polarised, light settings): 27 to 71 s each on 16 vCPUs, summing to 3.0 min.", "r²SCAN single point with band energies (11 atoms, 720 k-points, bands at 313 k-points, spin-polarised): 16 s on 16 vCPUs (AMD EPYC).", "Together these used 67 vCPU-minutes."]}}